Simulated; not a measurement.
{"formula": "Ta3Mn2Fe", "space_group": "P4/mmm", "property": "orbital make-up of the electronic states", "method": {"name": "r²SCAN, with Löwdin's projections of the states", "program": "our DFT code", "known_error": "In our tests on 61 crystals, our DFT code and VASP agreed within 0.05 eV on a centre and 1 point on a share nine times in ten, but another choice of orbitals often changes a share by 10 to 60% of itself, and typically moves a centre by 0.1 eV, or by 0.3 for an early metal's d and 0.7 for a metal's p."}, "notes": ["Our DFT code projects the states on free atoms' orbitals, made orthogonal by Löwdin's method, and our own script averages over energy, so counts and shares are approximate.", "A shell's centre is the mean energy of the middle 80% of its filled states, over all its element's atoms, and its marks are the means around their 10% and 90% points. Its count includes its share of the bonds, so a formally empty shell has one too.", "Energies are from the Fermi level, and states are counted down to −12 eV, or −17 for Ta 5d. A shell may have gaps between its marks, so its centre is a mean and needn't be a level. Weight in a distant band can pull a mark far out, and the centre too.", "Densities of states are of both spins, and are converged to about 5%, except beside narrow peaks and in dips. Those at the Fermi level are averaged over about 0.1 eV, so beside a steep edge they take in its tail.", "The rest of the states lies in shells that aren't named, such as most elements' outer s, or in no orbital, as between the atoms. Most metals' empty p shells aren't projected on, so their neighbours' counts and shares take in part of that weight.", "These states are calculated without spin–orbit coupling, which would split Ta 5d.", "The remaining notes are on the crystal's structure and ground state.", "r²SCAN puts the magnetic metals Cr, Fe and Co too low in energy beside many of their compounds, so one that has been made can seem unstable, most of all where that element is among its competing phases.", "r²SCAN can give a metal moments that are too large, or that the real one lacks, and can choose the wrong order."], "caution": "The crystal's structure or ground state is in some doubt; see the notes after the results.", "structure": {"cell": {"a": 3.053, "c": 9.123}, "sites": [["Ta", "1a", 0, 0, 0], ["Ta", "2g", 0, 0, 0.3325], ["Mn", "2h", 0.5, 0.5, 0.1671], ["Fe", "1d", 0.5, 0.5, 0.5]], "relaxed_in": "r²SCAN", "starting_structure": "a calculated one from the Alexandria database"}, "values": {"filled_shells": {"Ta 5d": {"electrons_per_atom": 4.0, "centre_eV": -2.94, "lower_mark_eV": -4.8, "upper_mark_eV": -1.2}, "Mn 3d": {"electrons_per_atom": 6.0, "centre_eV": -2.03, "lower_mark_eV": -3.9, "upper_mark_eV": -0.9}, "Fe 3d": {"electrons_per_atom": 6.9, "centre_eV": -2.25, "lower_mark_eV": -4.1, "upper_mark_eV": -0.9}}, "states_at_the_fermi_level_per_eV_per_atom": 0.57, "mean_states_per_eV_per_atom_in_ranges_from_the_fermi_level": {"−1.5 to 0 eV": 0.91, "−0.3 to 0 eV": 0.41, "0 to 0.3 eV": 0.54, "0 to 1.5 eV": 1.02}, "shares_at_the_fermi_level_percent": {"Ta 5d": 39, "Fe 3d": 24, "Mn 3d": 23, "the rest": 14}, "states_at_the_fermi_level_per_eV_per_atom_of_its_element": {"Ta 5d": 0.45, "Mn 3d": 0.39, "Fe 3d": 0.82}}, "ground_state": {"method": "r²SCAN", "program": "our DFT code", "energy_above_hull_meV_per_atom": 26, "magnetic_order": "ferromagnetic", "kind_of_order_is_decided_in_this_method": false}, "notes_on_the_results": {"notes": ["Within 1.5 eV of the Fermi level the density of states, per eV and atom and averaged over about 0.1 eV, is highest (1.97) at the lower end of that range. Within 1.5 eV of the Fermi level it is lowest (0.32) at −0.30 eV.", "The remaining notes are on the crystal's structure and ground state.", "The magnetic order is undecided, since the lowest states are too close to rank with confidence."]}, "run_times": {"this_property": ["Our DFT code, r²SCAN single point with density of states (6 atoms, 576 k-points, 3,528-point k-mesh for the density of states, spin-polarised): 35 s on 16 vCPUs (AMD EPYC)."]}}